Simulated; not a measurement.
{"formula": "K3ScV2O8", "space_group": "P-3m1", "property": "relaxed structure and formation energy", "method": {"name": "r²SCAN", "program": "dft", "known_error": "On oxides and halides in our tests, it missed measured formation enthalpies by 0.07 eV per atom and volumes by 1% on average. Its competing phases and elements may have used any of our builds. Put on one zero, their energies agreed within 0.13 meV per atom in nine of ten, but about one magnetic run in fifty ended in another state."}, "notes": ["A learned potential took the relaxation's first steps, and DFT finished it. No distortion of lower symmetry was looked for, except any that an order of spins or orbitals brings, so the crystal may be unstable against one.", "The hull is built from a list of measured and predicted phases of these elements, in the same method. Most of those were relaxed by a learned potential and then loosely by DFT, which in a few left the potential's cell as it was.", "In our tests the cohesive energies of 22 transition metals missed by 0.4 eV per atom on average, and a compound carries its elements' errors in proportion.", "A label such as K1 counts that element's sites, in the structure's order.", "The formation energy is relative to bcc K, hcp Sc (ferromagnetic in r²SCAN, unlike the real metal; the moments lower that metal by about 40 meV per Sc atom), bcc V and O₂ molecules.", "Our list of phases has no other structure of this formula, so none was compared.", "In a chromate or an alkali metal's vanadate, the gap in r²SCAN can be too wide, as four were by 15 to 23% in our tests."], "structure": {"cell": {"a": 5.755, "c": 7.422}, "sites": [["K", "1a", 0, 0, 0], ["K", "2d", "1/3", "2/3", 0.317], ["Sc", "1b", 0, 0, 0.5], ["V", "2d", "1/3", "2/3", 0.7502], ["O", "2d", "1/3", "2/3", 0.9718], ["O", "6i", 0.1704, 0.8296, 0.6681]], "relaxed_in": "r²SCAN", "before_relaxation": {"source": "a measured one from the Crystallography Open Database", "space_group": "P-3m1", "cell": {"a": 5.764, "c": 7.475}, "sites": [["K", "1a", 0, 0, 0], ["K", "2d", "1/3", "2/3", 0.3103], ["Sc", "1b", 0, 0, 0.5], ["V", "2d", "1/3", "2/3", 0.746], ["O", "2d", "1/3", "2/3", 0.965], ["O", "6i", 0.1701, 0.8299, 0.6665]]}}, "values": {"formation_energy_eV_per_atom": -2.785, "energy_above_hull_meV_per_atom": 0, "cohesive_energy_eV_per_atom": 5.55, "band_gap_eV": 3.52, "gap_is_direct": false, "least_direct_gap_eV": 3.64, "density_g_per_cm3": 3.06, "volume_Å3_per_atom": 15.2, "magnetic_order": "none", "dimensions_of_bonding": 3, "is_polar": false, "nearest_neighbours_Å": {"V–O": 1.64, "Sc–O": 2.11, "K–O": 2.56}, "neighbours": {"K1": "12 O (6 at 2.99 and 6 at 3.33 Å)", "K2": "10 O (1 at 2.56, 6 at 2.88 and 3 at 3.07 Å)", "Sc": "6 O at 2.11 Å [ScO₆ octahedron]", "V": "4 O (1 at 1.64 and 3 at 1.73 Å) [VO₄ tetrahedron]", "O1": "1 V at 1.64 Å and 4 K (1 at 2.56 and 3 at 3.33 Å)", "O2": "1 V at 1.73 Å, 1 Sc at 2.11 Å (V–O–Sc 164°) and 4 K (2 at 2.88, 1 at 2.99 and 1 at 3.07 Å)"}, "shortest_distances_of_other_pairs_Å": {"K–V": 3.22, "K–Sc": 3.59, "Sc–V": 3.81}, "lowest_mixture_of_other_formulas": [{"formula": "K5V3O10", "space_group": "P4_12_12", "share_of_atoms": 0.643, "formation_energy_eV_per_atom": -2.498, "structure_is_from": "the Materials Project"}, {"formula": "K3Sc2V3O12", "space_group": "Ia-3d", "share_of_atoms": 0.238, "formation_energy_eV_per_atom": -2.888, "structure_is_by_analogy": true}, {"formula": "Sc2O3", "space_group": "Ia-3", "share_of_atoms": 0.119, "formation_energy_eV_per_atom": -3.857, "structure_is_from": "the Materials Project"}], "energy_above_that_mixture_meV_per_atom": -32}, "measured": ["Measured at an unlisted temperature: a = 5.764 Å and c = 7.475 Å (Kimani et al., Inorganic Chemistry, 2012; COD 4331324). The relaxed volume is 1.0% smaller. In the measured cell, the relaxed fractional coordinates put every atom within 0.06 Å of its measured place.", "Measured: volume 15.36 Å³/atom (293 K, diffraction)."], "notes_on_the_results": {"notes": ["Through its 6 O, Sc shares corners with 6 V. Through its 4 O, V shares corners with 3 Sc. That count leaves out K.", "The relaxed crystal is itself among the listed phases, one from the Materials Project, and the Materials Project or the COD lists a sample in its space group.", "No moments survive from a start with parallel spins.", "The band gap is indirect, from M to Γ. The least direct gap lies at Γ."]}, "run_times": {"relaxation_and_ground_state": ["r²SCAN single point, 2 runs (14 atoms): 11 s (240 k-points) and 13 s (48 k-points, spin-polarised) on 4 vCPUs (AMD EPYC).", "r²SCAN relaxation (14 atoms, 48 k-points, 8 steps): 12 s on 4 vCPUs (AMD EPYC).", "r²SCAN single point with band energies, 2 runs (14 atoms, 48 k-points): 8 s (bands at 14 k-points) and 11 s (bands at 38 k-points) on 4 vCPUs (AMD EPYC).", "Together these used 3.7 vCPU-minutes."]}}